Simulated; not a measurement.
{"material": "amorphous SiO₂/largely crystalline HfO₂ with an oxide layer of La", "family": "dipole layers between amorphous silica and largely crystalline hafnia", "design": {"dopant": "La", "codopant": null, "share": 50}, "added_cations_1e14_per_cm2": {"La": 7.26}, "method": "Learned potentials made this structure. NEP89 quenched the two films, and PET-MAD relaxed them, and then, with every mass set to 25 u, melted the middle of the stack at 5000 K, held it at 3200 K for 4.5 ps, cooled it to 1400 K in 9 ps and then to 100 K, and relaxed it. r²SCAN at 500 eV (PAW, Γ point, dipole correction) then relaxed it for up to 12 steps, towards 0.12 eV/Å. Atoms tagged 0 stayed where the potentials put them, and those tagged 2 moved as one body. The undoped stacks' and crystalline oxides' values were calculated beforehand in the DFT code, with the same PAW files. A threshold shift is the vacuum step of a blank, which is the same stack with a layer of HfO₂, less this stack's.", "check_against_measurements": "This method missed its check: for six elements, differences between mean shifts were 0.32 V off, where 0.25 was allowed and predicting no change gives 0.44. That supports a large change's direction, and not its size. The other quantities are unchecked.", "limits": "There is no silicon channel, gate metal or fixed charge, and the layer was put at the interface by hand. The potentials have no explicit long-range electrostatics. PET-MAD's energies favour large dipoles more than r²SCAN's do, so it probably exaggerates differences between layers. The slab's free faces can set its gap. The melt's height is fixed by an assumed volume for each oxide, which the added thickness mostly repeats.", "note": "This is one small glass. Its step scatters from glass to glass by 0.6 to 1.2 V, depending on the layer, so only the mean of many is a prediction. A state's shares are as the DFT code divides it among the atoms, and another division would give other shares.", "zero_of_the_shifts": "The blank only adds HfO₂ to HfO₂, which should shift nothing, yet its vacuum step lies 0.26 ± 0.05 V from that of the stack with no layer, for an unknown cause. So the zero of these shifts is unsure by about that much, and those from the blank were mostly more negative than the measured ones.", "threshold_shift_of_all_cells_V": {"mean": -0.573, "standard_error": 0.06, "cells": 127, "mean_from_the_stack_with_no_layer": -0.309}, "r2SCAN": {"vacuum_step_hafnia_less_silica_eV": -1.683, "slab_gap_eV": 3.995, "highest_filled_state_shares": {"O": 0.94, "Si": 0.01, "Hf": 0.01, "La": 0.04}, "lowest_empty_state_shares": {"O": 0.4, "Si": 0.0, "Hf": 0.6, "La": 0.0}, "threshold_shift_V": -0.139, "largest_force_left_eV_per_angstrom": 0.084, "dopants": {"La": {"effective_coordination_number": 5.65, "oxygen_bond_angstrom": 2.437, "share_of_its_oxygens_on_Si": 0.42, "share_of_its_oxygens_on_Hf": 0.61}}, "Si_O_Si_bridges": 41, "oxygens_on_one_Si": 14, "O_O_bonds": 0}, "structure_from_the_learned_potentials": {"cell_angstrom": [10.5, 10.5, 29.0], "elements": "O O Si O O O O O O Si Si Si Si O O Si O Si O O O Si Si O O Si O O Si O O O O Si O Si Si O O Si O O O O O O O O Si O O O Si O O O O Si Si Si Si O Si Si O O O O O Si O O Hf O O Hf O Hf Hf O O O Hf Hf O O Hf O Hf O Hf O O O Hf O Hf O O O O O Hf O O O O O O O O O O O O O O O O Hf O O Hf Hf O O O Hf O O Hf Hf O O O Hf O O Hf Hf O Hf Hf Hf La O O La O O O O O O O La O La La La O La La O", "tags": "11001001010010001110111011101010100111100110100101100101011000010011101021212121212121112222221211111221222211121111211111121122221122221221212211111111111111111111", "positions_angstrom": [[8.266, 9.991, 14.664], [4.233, 8.447, 9.641], [0.344, 5.976, 5.934], [9.718, 9.804, 5.123], [5.206, 2.041, 9.974], [4.152, 6.838, 7.621], [7.251, 0.693, 5.007], [9.849, 2.895, 12.59], [0.529, 8.757, 7.242], [8.424, 9.966, 10.44], [0.458, 9.596, 8.614], [3.5, 6.407, 6.194], [3.942, 4.114, 11.732], [6.832, 5.11, 6.484], [0.654, 3.058, 7.666], [5.507, 4.121, 6.353], [7.121, 10.229, 9.487], [7.624, 7.445, 12.331], [7.927, 5.566, 8.876], [6.113, 8.684, 7.627], [2.803, 2.338, 8.849], [4.28, 3.081, 9.119], [8.46, 5.252, 10.375], [4.323, 5.068, 5.738], [9.938, 4.676, 14.892], [2.075, 9.75, 13.1], [3.282, 0.283, 13.573], [5.189, 3.599, 7.861], [1.179, 2.077, 8.801], [5.562, 2.706, 5.481], [7.459, 6.176, 11.303], [8.28, 10.356, 7.211], [4.188, 2.863, 14.61], [6.818, 10.139, 7.894], [4.544, 0.043, 5.091], [4.61, 1.365, 11.356], [2.171, 7.752, 15.29], [3.68, 0.168, 10.801], [9.632, 9.37, 9.526], [5.759, 1.071, 5.644], [3.595, 9.379, 7.241], [5.328, 4.445, 12.534], [3.582, 2.526, 11.906], [9.48, 6.137, 6.864], [3.893, 0.66, 15.947], [8.721, 3.647, 7.215], [3.735, 7.748, 5.232], [1.726, 9.214, 9.574], [0.486, 8.895, 5.607], [0.378, 2.429, 10.187], [9.98, 5.649, 10.724], [1.92, 6.02, 6.412], [4.563, 8.34, 8.045], [8.383, 3.591, 10.584], [1.916, 9.595, 5.163], [3.994, 4.354, 10.111], [0.292, 7.362, 5.038], [3.066, 9.225, 10.476], [3.258, 1.514, 14.726], [8.717, 0.44, 5.739], [3.476, 9.358, 5.613], [0.119, 4.393, 5.456], [10.071, 3.192, 6.45], [9.483, 2.453, 11.065], [9.642, 1.796, 5.738], [0.574, 0.648, 8.238], [5.727, 1.076, 12.507], [0.832, 0.079, 12.569], [6.778, 8.693, 16.53], [8.234, 5.179, 7.352], [8.05, 8.849, 11.572], [5.866, 0.78, 7.24], [6.638, 5.812, 22.466], [10.127, 5.572, 20.257], [4.89, 6.926, 22.175], [10.249, 6.803, 18.19], [6.637, 4.439, 23.938], [4.755, 4.412, 19.828], [1.391, 3.149, 23.566], [1.324, 0.18, 18.348], [3.14, 4.44, 23.937], [3.477, 8.514, 19.105], [8.39, 8.399, 23.562], [8.597, 6.049, 15.041], [1.392, 9.654, 21.979], [8.702, 5.446, 18.105], [8.59, 4.254, 19.806], [3.1, 3.138, 19.802], [3.138, 5.812, 22.464], [3.139, 9.689, 23.938], [10.139, 0.566, 22.462], [10.139, 4.442, 23.939], [3.14, 1.999, 23.993], [6.64, 7.249, 23.991], [1.612, 9.51, 19.864], [1.391, 4.403, 21.982], [8.662, 9.448, 16.484], [10.206, 2.924, 20.112], [3.383, 5.519, 16.547], [6.725, 1.648, 15.863], [1.649, 7.661, 16.845], [8.388, 4.404, 21.983], [8.39, 3.148, 23.566], [6.514, 8.357, 19.803], [10.14, 2.001, 23.99], [3.138, 7.248, 23.989], [4.89, 1.677, 22.176], [10.14, 7.252, 23.99], [8.324, 2.704, 18.473], [2.837, 5.016, 12.482], [8.924, 8.232, 18.667], [8.388, 9.653, 21.978], [8.139, 0.152, 18.186], [10.084, 0.071, 20.209], [1.493, 9.0, 14.455], [3.211, 0.274, 20.35], [8.389, 6.928, 22.174], [1.253, 5.346, 18.166], [6.732, 5.142, 20.225], [6.687, 1.663, 17.804], [5.234, 0.277, 18.246], [5.42, 3.068, 18.486], [10.133, 1.44, 18.435], [6.639, 0.563, 22.465], [4.796, 5.991, 18.594], [6.667, 0.425, 20.403], [10.139, 9.692, 23.932], [1.39, 8.399, 23.562], [4.889, 9.65, 21.981], [1.391, 1.68, 22.175], [8.174, 9.605, 19.929], [1.339, 4.088, 19.825], [4.89, 4.401, 21.98], [6.64, 1.999, 23.992], [6.64, 9.69, 23.937], [4.89, 8.396, 23.564], [1.766, 6.372, 14.51], [8.389, 1.68, 22.174], [3.139, 0.563, 22.466], [2.904, 6.675, 18.3], [1.389, 6.929, 22.173], [4.976, 9.675, 19.86], [10.138, 5.814, 22.466], [4.89, 3.148, 23.564], [0.527, 5.244, 12.623], [6.341, 7.679, 13.31], [1.08, 7.688, 19.391], [4.518, 5.912, 14.319], [9.371, 7.436, 16.308], [1.067, 2.809, 17.944], [8.83, 0.929, 11.099], [1.736, 2.046, 14.981], [2.972, 5.636, 20.252], [6.808, 5.238, 15.177], [2.69, 8.673, 11.995], [5.694, 9.681, 14.696], [3.801, 8.003, 15.117], [10.108, 1.033, 14.16], [6.41, 2.892, 13.913], [6.774, 6.847, 18.032], [9.921, 0.642, 16.53], [1.579, 4.284, 15.983], [3.221, 1.528, 18.03], [8.893, 6.886, 13.282]]}, "structure_after_r2SCAN": {"cell_angstrom": [10.5, 10.5, 29.0], "elements": "O O Si O O O O O O Si Si Si Si O O Si O Si O O O Si Si O O Si O O Si O O O O Si O Si Si O O Si O O O O O O O O Si O O O Si O O O O Si Si Si Si O Si Si O O O O O Si O O Hf O O Hf O Hf Hf O O O Hf Hf O O Hf O Hf O Hf O O O Hf O Hf O O O O O Hf O O O O O O O O O O O O O O O O Hf O O Hf Hf O O O Hf O O Hf Hf O O O Hf O O Hf Hf O Hf Hf Hf La O O La O O O O O O O La O La La La O La La O", "tags": "11001001010010001110111011101010100111100110100101100101011000010011101021212121212121112222221211111221222211121111211111121122221122221221212211111111111111111111", "positions_angstrom": [[8.4, 9.901, 14.435], [4.256, 8.412, 9.637], [0.344, 5.976, 5.934], [9.718, 9.804, 5.123], [5.222, 2.028, 9.935], [4.152, 6.838, 7.621], [7.251, 0.693, 5.007], [9.769, 2.942, 12.505], [0.529, 8.757, 7.242], [8.432, 9.974, 10.407], [0.458, 9.596, 8.614], [3.5, 6.407, 6.194], [3.969, 4.071, 11.646], [6.832, 5.11, 6.484], [0.654, 3.058, 7.666], [5.507, 4.121, 6.353], [7.11, 10.231, 9.485], [7.67, 7.443, 12.273], [7.875, 5.612, 8.841], [6.113, 8.684, 7.627], [2.812, 2.285, 8.8], [4.272, 3.04, 9.076], [8.443, 5.256, 10.308], [4.323, 5.068, 5.738], [10.178, 4.657, 14.688], [2.104, 9.747, 12.979], [3.324, 0.278, 13.39], [5.189, 3.599, 7.861], [1.187, 2.069, 8.784], [5.562, 2.706, 5.481], [7.47, 6.168, 11.269], [8.28, 10.356, 7.211], [4.15, 2.93, 14.499], [6.818, 10.139, 7.894], [4.544, 0.043, 5.091], [4.63, 1.331, 11.303], [2.268, 7.79, 15.136], [3.699, 0.152, 10.718], [9.629, 9.358, 9.503], [5.759, 1.071, 5.644], [3.595, 9.379, 7.241], [5.383, 4.412, 12.375], [3.596, 2.492, 11.85], [9.48, 6.137, 6.864], [4.038, 0.673, 15.702], [8.721, 3.647, 7.215], [3.735, 7.748, 5.232], [1.735, 9.184, 9.544], [0.486, 8.895, 5.607], [0.389, 2.454, 10.162], [9.969, 5.659, 10.598], [1.92, 6.02, 6.412], [4.563, 8.34, 8.045], [8.367, 3.597, 10.453], [1.916, 9.595, 5.163], [3.95, 4.323, 10.038], [0.292, 7.362, 5.038], [3.082, 9.206, 10.425], [3.311, 1.512, 14.518], [8.717, 0.44, 5.739], [3.476, 9.358, 5.613], [0.119, 4.393, 5.456], [10.071, 3.192, 6.45], [9.461, 2.483, 10.98], [9.642, 1.796, 5.738], [0.574, 0.648, 8.238], [5.751, 1.058, 12.452], [0.872, 0.035, 12.377], [6.97, 8.571, 16.331], [8.234, 5.179, 7.352], [8.084, 8.848, 11.531], [5.866, 0.78, 7.24], [6.856, 5.635, 22.19], [10.348, 5.417, 19.984], [5.107, 6.748, 21.899], [10.5, 6.705, 17.923], [6.854, 4.262, 23.662], [4.976, 4.278, 19.56], [1.608, 2.971, 23.29], [1.508, 0.042, 18.068], [3.358, 4.262, 23.661], [3.679, 8.41, 18.806], [8.607, 8.222, 23.286], [8.772, 5.932, 14.93], [1.61, 9.477, 21.704], [8.949, 5.308, 17.783], [8.814, 4.121, 19.503], [3.314, 3.024, 19.556], [3.356, 5.635, 22.188], [3.356, 9.512, 23.662], [10.357, 0.388, 22.186], [10.357, 4.265, 23.663], [3.357, 1.821, 23.717], [6.857, 7.071, 23.715], [1.81, 9.38, 19.589], [1.608, 4.226, 21.706], [8.84, 9.341, 16.212], [10.412, 2.786, 19.846], [3.597, 5.571, 16.27], [6.865, 1.494, 15.645], [1.749, 7.595, 16.68], [8.605, 4.226, 21.708], [8.607, 2.971, 23.29], [6.716, 8.226, 19.552], [10.357, 1.823, 23.714], [3.356, 7.071, 23.713], [5.107, 1.5, 21.9], [10.357, 7.074, 23.714], [8.528, 2.571, 18.201], [2.896, 4.99, 12.407], [9.14, 8.048, 18.493], [8.605, 9.476, 21.702], [8.339, 0.008, 17.942], [10.302, -0.065, 19.955], [1.537, 9.049, 14.364], [3.42, 0.13, 20.079], [8.606, 6.751, 21.899], [1.494, 5.229, 17.896], [6.96, 4.985, 19.952], [6.883, 1.515, 17.586], [5.435, 0.121, 17.955], [5.614, 2.921, 18.226], [10.355, 1.32, 18.171], [6.856, 0.386, 22.19], [5.014, 5.853, 18.345], [6.864, 0.295, 20.126], [10.356, 9.514, 23.656], [1.608, 8.222, 23.286], [5.106, 9.473, 21.705], [1.608, 1.503, 21.899], [8.387, 9.461, 19.66], [1.544, 3.958, 19.543], [5.108, 4.224, 21.704], [6.858, 1.821, 23.716], [6.857, 9.512, 23.661], [5.107, 8.219, 23.289], [1.913, 6.441, 14.3], [8.606, 1.502, 21.899], [3.356, 0.386, 22.19], [3.123, 6.57, 18.065], [1.606, 6.751, 21.898], [5.185, 9.531, 19.58], [10.356, 5.637, 22.19], [5.108, 2.97, 23.288], [0.616, 5.363, 12.447], [6.357, 7.68, 13.203], [1.309, 7.544, 19.184], [4.624, 6.043, 14.072], [9.567, 7.375, 16.085], [1.293, 2.698, 17.703], [8.838, 0.946, 11.037], [1.774, 1.967, 14.779], [3.191, 5.501, 19.995], [6.954, 5.171, 15.004], [2.733, 8.625, 11.933], [5.783, 9.718, 14.592], [3.883, 8.097, 15.001], [10.132, 1.032, 13.941], [6.441, 2.931, 13.823], [6.998, 6.714, 17.792], [10.065, 0.559, 16.281], [1.852, 4.217, 15.694], [3.412, 1.407, 17.821], [8.938, 6.88, 13.216]]}, "run_times": ["melt and quench of 2 cells with the learned potential PET-MAD, 64 runs (164 atoms): 2,375 to 5,383 s each on 4 vCPUs (AMD EPYC, Intel Xeon).", "r²SCAN relaxation, 128 runs (164 atoms): 133 to 978 s each on 16 vCPUs (AMD EPYC, Intel Xeon).", "HSE06 single point, 4 runs (164 atoms): 462 to 799 s each on 16 vCPUs (AMD EPYC, Intel Xeon)."]}